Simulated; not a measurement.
{"material": "monolayer ZrSe₂ on TaN(100)", "family": "contacts to monolayer semiconductors", "design": {"channel": "ZrSe2", "contact": "TaN", "face": null}, "system": "monolayer ZrSe₂ on TaN(100)", "channel": "ZrSe₂", "contact": "TaN", "contact_structure": "rock salt", "contact_face": "(100)", "method": "One unstrained sheet on a slab of the contact, relaxed in r²SCAN+rVV10 by our DFT code, with 0.1 eV of Gaussian smearing, from a structure that the learned potential PET-MAD had chosen and relaxed. The free sheet's HSE06 band edges, with spin–orbit shifts from r²SCAN in VASP, are placed by the electrostatic potential at the sheet's innermost atoms. The values are the cells' weighted mean.", "check_against_measurements": {"summary": "Against published spectra of 18 monolayers on clean conductors (such as those of Bruix et al.), hole barriers were 0.20 eV off (root mean square, and 0.64 at worst), and the change from one channel to another 0.13 eV off, while three monolayer transistors' electron barriers (Xing et al. and Liu et al.) were 0.16 to 0.63 eV under the calculated ones. The change from one contact to another is much less sure: in those spectra it was 0.23 eV off, no better than predicting no change (0.20), and in devices, mostly of thicker flakes that were calculated as one sheet, it was 0.34 eV off against 0.42, a gain that rests on one laboratory's series, with only 5 of 14 large calculated changes measured at half their size or more. One more measured contact gave no result, as its relaxation didn't settle. A later comparison, with one spectrum each of MoSSe, WSSe, PtTe₂, phosphorene, arsenene and PbI₂ (such as that of Sakano et al.), was worse: their hole barriers were 0.38 eV off (0.73 for phosphorene), and a change of channel 0.41 eV, against 0.73 for predicting none. Beyond those, only the dichalcogenides of Mo and W, PtSe₂, InSe and GaSe were compared. The other properties, the metallic compounds and most of the other contacts weren't.", "properties": {"electron barrier": {"bar": "missed, with an error of 0.23 eV in a change of contact in spectra, against 0.20 for predicting no change, though it met the bar in devices and, over all the spectra, for a change of channel", "least_change_taken_as_resolved": "0.45 eV"}, "hole barrier": {"bar": "missed, with an error of 0.23 eV in a change of contact in spectra, against 0.20 for predicting no change, though it met the bar in devices and, over all the spectra, for a change of channel", "least_change_taken_as_resolved": "0.45 eV"}}, "failed": {"a barrier's change between two contacts, against spectra": "an error in a change of 0.23 eV, against a bar of 0.40 and 0.20 for predicting no change, though it beat that against devices"}}, "limits": "This is an ideal, clean and static contact to an undoped sheet, unlike a metal that is evaporated straight onto one. The free sheet's edges are moved rigidly, which leaves out the contact's screening of the gap and the mixing of their states. Barriers read from transistors can be far lower. Only pure Fe, Co and Ni have spin, and no charge density wave is looked for, though a contact's free top layer can relax into one. The sheet can shift one thin slab's work function by up to about 0.3 eV.", "caution": "Some of these results are doubtful; see the notes after them.", "definitions": "The electron barrier is the sheet's conduction edge less the Fermi level, and the hole barrier the Fermi level less its valence edge. The spacing is between the two facing planes of atoms. The work of separation parts the two without letting either relax.", "free_sheet": {"structure": "1T", "lattice_A": [3.792, 3.792], "ionisation_energy_eV": 6.015, "electron_affinity_eV": 4.972}, "values": {"electron_barrier_eV": 0.23, "hole_barrier_eV": 0.812, "work_function_of_slab_underside_eV": 3.151, "vacuum_level_change_on_adding_sheet_eV": 1.836, "rigid_work_of_separation_J_per_m2": 1.644, "spacing_between_outer_planes_A": 2.661}, "cells": [{"contact_thickness": "4 planes", "contact_strains": [0.0374, -0.0018], "area_A2": 149.46, "weight": 0.5, "values": {"electron_barrier_eV": 0.23, "hole_barrier_eV": 0.812, "work_function_of_slab_underside_eV": 3.151, "vacuum_level_change_on_adding_sheet_eV": 1.831, "rigid_work_of_separation_J_per_m2": 1.602, "spacing_between_outer_planes_A": 2.654}, "largest_force_eV_per_A": 0.023, "structure_from_learned_potential": {"cell_A": [[0.0, 13.137, 0.0], [-11.377, -6.568, 0.0], [0.0, 0.0, 26.796]], "symbols": ["Zr", "Se", "Se", "Zr", "Se", "Se", "Zr", "Se", "Se", "Zr", "Se", "Se", "Zr", "Se", "Se", "Zr", "Se", "Se", "Zr", "Se", "Se", "Zr", "Se", "Se", "Zr", "Se", "Se", "Zr", "Se", "Se", "Zr", "Se", "Se", "Zr", "Se", "Se", "Ta", "Ta", "Ta", "Ta", "Ta", "Ta", "Ta", "Ta", "Ta", "Ta", "Ta", "Ta", "Ta", "Ta", "Ta", "N", "N", "N", "N", "N", "N", "N", "N", "N", "N", "N", "N", "N", "N", "N", "Ta", "Ta", "Ta", "Ta", "Ta", "Ta", "Ta", "Ta", "Ta", "Ta", "Ta", "Ta", "Ta", "Ta", "Ta", "N", "N", "N", "N", "N", "N", "N", "N", "N", "N", "N", "N", "N", "N", "N", "Ta", "Ta", "Ta", "Ta", "Ta", "Ta", "Ta", "Ta", "Ta", "Ta", "Ta", "Ta", "Ta", "Ta", "Ta", "N", "N", "N", "N", "N", "N", "N", "N", "N", "N", "N", "N", "N", "N", "N", "Ta", "Ta", "Ta", "Ta", "Ta", "Ta", "Ta", "Ta", "Ta", "Ta", "Ta", "Ta", "Ta", "Ta", "Ta", "N", "N", "N", "N", "N", "N", "N", "N", "N", "N", "N", "N", "N", "N", "N"], "positions_A": [[-9.418, 7.804, 18.216], [-9.362, 10.083, 19.676], [-7.653, 8.928, 16.519], [-5.685, 7.842, 18.142], [-5.636, 10.037, 19.669], [-3.805, 8.925, 16.516], [-7.5, 11.18, 18.09], [-7.405, 13.322, 19.68], [-5.482, 12.266, 16.5], [-9.327, 14.436, 18.192], [-9.323, 16.567, 19.792], [-7.372, 15.472, 16.528], [-3.69, 11.115, 18.186], [-3.63, 13.304, 19.742], [-1.719, 12.117, 16.603], [-5.455, 14.421, 18.155], [-5.494, 16.601, 19.692], [-3.481, 15.492, 16.514], [-7.454, 17.64, 18.199], [-7.492, 19.854, 19.74], [-5.662, 18.785, 16.508], [0.126, 11.034, 18.251], [0.13, 13.261, 19.796], [1.985, 12.05, 16.563], [-1.693, 14.403, 18.215], [-1.765, 16.66, 19.683], [0.158, 15.518, 16.607], [-3.644, 17.731, 18.094], [-3.743, 19.889, 19.677], [-1.811, 18.93, 16.474], [0.122, 17.748, 18.11], [0.107, 19.907, 19.69], [2.028, 18.934, 16.474], [-1.837, 21.01, 18.184], [-1.827, 23.143, 19.775], [0.101, 22.046, 16.533], [-0.352, 0.029, 13.649], [-0.173, 4.267, 13.669], [-2.652, 2.187, 13.726], [-4.773, -0.029, 13.714], [-6.631, -2.141, 13.682], [-8.534, -4.378, 13.767], [0.055, 8.862, 13.763], [-2.099, 6.401, 13.752], [-4.681, 4.384, 13.688], [-7.065, 2.19, 13.754], [-9.236, -0.271, 13.757], [-2.186, 11.039, 13.712], [-4.257, 8.753, 13.752], [-6.522, 6.505, 13.702], [-9.17, 4.696, 13.752], [-6.947, 4.369, 13.895], [-6.42, 8.747, 13.866], [-8.784, 6.719, 13.867], [0.025, 11.036, 13.944], [-2.099, 8.735, 13.897], [-4.302, 6.572, 13.902], [-7.024, -0.004, 13.91], [-9.044, -2.355, 13.874], [-0.42, 2.146, 13.769], [-2.548, 0.052, 13.901], [-4.41, -2.215, 13.887], [-9.199, 2.212, 13.872], [0.04, 6.548, 13.924], [-2.424, 4.288, 13.907], [-4.882, 2.178, 13.892], [-9.102, 6.568, 11.728], [-9.102, -2.19, 11.728], [0.0, 2.19, 11.728], [-2.275, 0.0, 11.728], [-4.551, -2.19, 11.728], [-6.826, 8.758, 11.728], [-9.102, 2.19, 11.728], [0.0, 6.568, 11.728], [-2.275, 4.379, 11.728], [-4.551, 2.19, 11.728], [-6.826, 0.0, 11.728], [-11.377, 4.379, 11.728], [-2.275, 8.758, 11.728], [-4.551, 6.568, 11.728], [-6.826, 4.379, 11.728], [-4.551, 4.379, 11.506], [-4.551, 8.758, 11.506], [-6.826, 6.568, 11.506], [-9.102, 4.379, 11.506], [0.0, 8.758, 11.506], [-2.275, 6.568, 11.506], [-4.551, 0.0, 11.506], [-6.826, -2.19, 11.506], [-9.102, -4.379, 11.506], [0.0, 0.0, 11.506], [-2.275, 10.948, 11.506], [-6.826, 2.19, 11.506], [-9.102, 0.0, 11.506], [0.0, 4.379, 11.506], [-2.275, 2.19, 11.506], [-6.826, 6.568, 9.264], [-6.826, -2.19, 9.264], [-9.102, -4.379, 9.264], [0.0, 0.0, 9.264], [-2.275, 10.948, 9.264], [-4.551, 8.758, 9.264], [-6.826, 2.19, 9.264], [-9.102, 0.0, 9.264], [0.0, 4.379, 9.264], [-2.275, 2.19, 9.264], [-4.551, 0.0, 9.264], [-9.102, 4.379, 9.264], [0.0, 8.758, 9.264], [-2.275, 6.568, 9.264], [-4.551, 4.379, 9.264], [-2.275, 4.379, 9.493], [-2.275, 8.758, 9.493], [-4.551, 6.568, 9.493], [-6.826, 4.379, 9.493], [-9.102, 2.19, 9.493], [-11.377, 0.0, 9.493], [-2.275, 0.0, 9.493], [-4.551, -2.19, 9.493], [-6.826, 8.758, 9.493], [-9.102, 6.568, 9.493], [0.0, 10.948, 9.493], [-4.551, 2.19, 9.493], [-6.826, 0.0, 9.493], [-9.102, -2.19, 9.493], [0.0, 2.19, 9.493], [-4.551, 6.568, 7.341], [-4.551, -2.19, 7.341], [-6.826, 8.758, 7.341], [-9.102, 6.568, 7.341], [0.0, 10.948, 7.341], [-2.275, 8.758, 7.341], [-4.551, 2.19, 7.341], [-6.826, 0.0, 7.341], [-9.102, -2.19, 7.341], [0.0, 2.19, 7.341], [-2.275, 0.0, 7.341], [-6.826, 4.379, 7.341], [-9.102, 2.19, 7.341], [0.0, 6.568, 7.341], [-2.275, 4.379, 7.341], [0.0, 4.379, 7.0], [0.0, 8.758, 7.0], [-2.275, 6.568, 7.0], [-4.551, 4.379, 7.0], [-6.826, 2.19, 7.0], [-9.102, 0.0, 7.0], [0.0, 0.0, 7.0], [-2.275, 10.948, 7.0], [-4.551, 8.758, 7.0], [-6.826, 6.568, 7.0], [-9.102, 4.379, 7.0], [-2.275, 2.19, 7.0], [-4.551, 0.0, 7.0], [-6.826, -2.19, 7.0], [-9.102, -4.379, 7.0]]}, "structure_after_dft": {"cell_A": [[0.0, 13.137, 0.0], [-11.377, -6.568, 0.0], [0.0, 0.0, 26.796]], "symbols": ["Zr", "Se", "Se", "Zr", "Se", "Se", "Zr", "Se", "Se", "Zr", "Se", "Se", "Zr", "Se", "Se", "Zr", "Se", "Se", "Zr", "Se", "Se", "Zr", "Se", "Se", "Zr", "Se", "Se", "Zr", "Se", "Se", "Zr", "Se", "Se", "Zr", "Se", "Se", "Ta", "Ta", "Ta", "Ta", "Ta", "Ta", "Ta", "Ta", "Ta", "Ta", "Ta", "Ta", "Ta", "Ta", "Ta", "N", "N", "N", "N", "N", "N", "N", "N", "N", "N", "N", "N", "N", "N", "N", "Ta", "Ta", "Ta", "Ta", "Ta", "Ta", "Ta", "Ta", "Ta", "Ta", "Ta", "Ta", "Ta", "Ta", "Ta", "N", "N", "N", "N", "N", "N", "N", "N", "N", "N", "N", "N", "N", "N", "N", "Ta", "Ta", "Ta", "Ta", "Ta", "Ta", "Ta", "Ta", "Ta", "Ta", "Ta", "Ta", "Ta", "Ta", "Ta", "N", "N", "N", "N", "N", "N", "N", "N", "N", "N", "N", "N", "N", "N", "N", "Ta", "Ta", "Ta", "Ta", "Ta", "Ta", "Ta", "Ta", "Ta", "Ta", "Ta", "Ta", "Ta", "Ta", "Ta", "N", "N", "N", "N", "N", "N", "N", "N", "N", "N", "N", "N", "N", "N", "N"], "positions_A": [[-9.436, 7.619, 18.199], [-9.385, 9.898, 19.625], [-7.678, 8.728, 16.466], [-5.686, 7.644, 18.039], [-5.674, 9.838, 19.571], [-3.796, 8.762, 16.469], [-7.558, 11.006, 18.015], [-7.42, 13.147, 19.598], [-5.557, 12.064, 16.387], [-9.356, 14.269, 18.144], [-9.345, 16.406, 19.734], [-7.426, 15.336, 16.48], [-3.747, 10.928, 18.11], [-3.684, 13.116, 19.647], [-1.762, 11.929, 16.509], [-5.494, 14.247, 18.047], [-5.504, 16.401, 19.619], [-3.506, 15.316, 16.462], [-7.451, 17.462, 18.152], [-7.478, 19.677, 19.673], [-5.636, 18.564, 16.406], [0.096, 10.877, 18.207], [0.092, 13.081, 19.766], [1.987, 11.911, 16.541], [-1.724, 14.21, 18.162], [-1.77, 16.456, 19.631], [0.139, 15.272, 16.576], [-3.618, 17.534, 18.05], [-3.766, 19.712, 19.598], [-1.802, 18.726, 16.419], [0.116, 17.552, 18.019], [0.081, 19.719, 19.616], [1.989, 18.764, 16.432], [-1.845, 20.83, 18.122], [-1.865, 22.977, 19.698], [0.086, 21.916, 16.509], [-0.38, 0.108, 13.684], [-0.357, 4.271, 13.686], [-2.733, 2.189, 13.756], [-4.872, -0.069, 13.744], [-6.586, -2.091, 13.747], [-8.507, -4.376, 13.805], [0.006, 8.877, 13.773], [-2.108, 6.383, 13.768], [-4.875, 4.478, 13.754], [-7.148, 2.172, 13.762], [-9.292, -0.299, 13.766], [-2.135, 11.117, 13.769], [-4.185, 8.744, 13.764], [-6.591, 6.507, 13.735], [-9.246, 4.709, 13.785], [-7.094, 4.363, 13.902], [-6.406, 8.774, 13.837], [-9.008, 6.767, 13.866], [0.038, 11.081, 13.973], [-2.08, 8.767, 13.912], [-4.359, 6.608, 13.89], [-7.105, 0.02, 13.92], [-9.051, -2.376, 13.851], [-0.42, 2.184, 13.782], [-2.589, 0.082, 13.894], [-4.365, -2.233, 13.869], [-9.259, 2.21, 13.868], [0.022, 6.525, 13.935], [-2.6, 4.289, 13.873], [-4.936, 2.2, 13.849], [-9.102, 6.568, 11.747], [-9.102, -2.19, 11.747], [0.0, 2.19, 11.747], [-2.275, 0.0, 11.747], [-4.551, -2.19, 11.747], [-6.826, 8.758, 11.747], [-9.102, 2.19, 11.747], [0.0, 6.568, 11.747], [-2.275, 4.379, 11.747], [-4.551, 2.19, 11.747], [-6.826, 0.0, 11.747], [-11.377, 4.379, 11.747], [-2.275, 8.758, 11.747], [-4.551, 6.568, 11.747], [-6.826, 4.379, 11.747], [-4.551, 4.379, 11.542], [-4.551, 8.758, 11.542], [-6.826, 6.568, 11.542], [-9.102, 4.379, 11.542], [0.0, 8.758, 11.542], [-2.275, 6.568, 11.542], [-4.551, 0.0, 11.542], [-6.826, -2.19, 11.542], [-9.102, -4.379, 11.542], [0.0, 0.0, 11.542], [-2.275, 10.948, 11.542], [-6.826, 2.19, 11.542], [-9.102, 0.0, 11.542], [0.0, 4.379, 11.542], [-2.275, 2.19, 11.542], [-6.826, 6.568, 9.302], [-6.826, -2.19, 9.302], [-9.102, -4.379, 9.302], [0.0, 0.0, 9.302], [-2.275, 10.948, 9.302], [-4.551, 8.758, 9.302], [-6.826, 2.19, 9.302], [-9.102, 0.0, 9.302], [0.0, 4.379, 9.302], [-2.275, 2.19, 9.302], [-4.551, 0.0, 9.302], [-9.102, 4.379, 9.302], [0.0, 8.758, 9.302], [-2.275, 6.568, 9.302], [-4.551, 4.379, 9.302], [-2.275, 4.379, 9.489], [-2.275, 8.758, 9.489], [-4.551, 6.568, 9.489], [-6.826, 4.379, 9.489], [-9.102, 2.19, 9.489], [-11.377, 0.0, 9.489], [-2.275, 0.0, 9.489], [-4.551, -2.19, 9.489], [-6.826, 8.758, 9.489], [-9.102, 6.568, 9.489], [0.0, 10.948, 9.489], [-4.551, 2.19, 9.489], [-6.826, 0.0, 9.489], [-9.102, -2.19, 9.489], [0.0, 2.19, 9.489], [-4.551, 6.568, 7.382], [-4.551, -2.19, 7.382], [-6.826, 8.758, 7.382], [-9.102, 6.568, 7.382], [0.0, 10.948, 7.382], [-2.275, 8.758, 7.382], [-4.551, 2.19, 7.382], [-6.826, 0.0, 7.382], [-9.102, -2.19, 7.382], [0.0, 2.19, 7.382], [-2.275, 0.0, 7.382], [-6.826, 4.379, 7.382], [-9.102, 2.19, 7.382], [0.0, 6.568, 7.382], [-2.275, 4.379, 7.382], [0.0, 4.379, 7.003], [0.0, 8.758, 7.003], [-2.275, 6.568, 7.003], [-4.551, 4.379, 7.003], [-6.826, 2.19, 7.003], [-9.102, 0.0, 7.003], [0.0, 0.0, 7.003], [-2.275, 10.948, 7.003], [-4.551, 8.758, 7.003], [-6.826, 6.568, 7.003], [-9.102, 4.379, 7.003], [-2.275, 2.19, 7.003], [-4.551, 0.0, 7.003], [-6.826, -2.19, 7.003], [-9.102, -4.379, 7.003]]}}, {"contact_thickness": "5 planes", "contact_strains": [0.0374, -0.0018], "area_A2": 149.46, "weight": 0.5, "values": {"electron_barrier_eV": 0.23, "hole_barrier_eV": 0.812, "work_function_of_slab_underside_eV": 3.151, "vacuum_level_change_on_adding_sheet_eV": 1.841, "rigid_work_of_separation_J_per_m2": 1.687, "spacing_between_outer_planes_A": 2.668}, "largest_force_eV_per_A": 0.027, "structure_from_learned_potential": {"cell_A": [[0.0, 13.137, 0.0], [-11.377, -6.568, 0.0], [0.0, 0.0, 28.996]], "symbols": ["Zr", "Se", "Se", "Zr", "Se", "Se", "Zr", "Se", "Se", "Zr", "Se", "Se", "Zr", "Se", "Se", "Zr", "Se", "Se", "Zr", "Se", "Se", "Zr", "Se", "Se", "Zr", "Se", "Se", "Zr", "Se", "Se", "Zr", "Se", "Se", "Zr", "Se", "Se", "Ta", "Ta", "Ta", "Ta", "Ta", "Ta", "Ta", "Ta", "Ta", "Ta", "Ta", "Ta", "Ta", "Ta", "Ta", "N", "N", "N", "N", "N", "N", "N", "N", "N", "N", "N", "N", "N", "N", "N", "Ta", "Ta", "Ta", "Ta", "Ta", "Ta", "Ta", "Ta", "Ta", "Ta", "Ta", "Ta", "Ta", "Ta", "Ta", "N", "N", "N", "N", "N", "N", "N", "N", "N", "N", "N", "N", "N", "N", "N", "Ta", "Ta", "Ta", "Ta", "Ta", "Ta", "Ta", "Ta", "Ta", "Ta", "Ta", "Ta", "Ta", "Ta", "Ta", "N", "N", "N", "N", "N", "N", "N", "N", "N", "N", "N", "N", "N", "N", "N", "Ta", "Ta", "Ta", "Ta", "Ta", "Ta", "Ta", "Ta", "Ta", "Ta", "Ta", "Ta", "Ta", "Ta", "Ta", "N", "N", "N", "N", "N", "N", "N", "N", "N", "N", "N", "N", "N", "N", "N", "Ta", "Ta", "Ta", "Ta", "Ta", "Ta", "Ta", "Ta", "Ta", "Ta", "Ta", "Ta", "Ta", "Ta", "Ta", "N", "N", "N", "N", "N", "N", "N", "N", "N", "N", "N", "N", "N", "N", "N"], "positions_A": [[-12.342, 3.271, 20.281], [-12.355, 5.437, 21.848], [-10.316, 4.357, 18.666], [-8.589, 3.233, 20.4], [-8.637, 5.499, 21.864], [-6.73, 4.323, 18.798], [-10.491, 6.59, 20.276], [-10.628, 8.755, 21.841], [-8.676, 7.807, 18.64], [-12.567, 9.831, 20.291], [-12.551, 12.008, 21.849], [-10.7, 10.941, 18.679], [-6.762, 6.596, 20.28], [-6.776, 8.768, 21.861], [-4.862, 7.82, 18.648], [-8.714, 9.876, 20.358], [-8.727, 12.013, 21.945], [-6.775, 10.932, 18.709], [-10.625, 13.095, 20.367], [-10.544, 15.292, 21.9], [-8.661, 14.064, 18.736], [-3.044, 6.608, 20.286], [-2.899, 8.769, 21.847], [-1.055, 7.644, 18.637], [-4.833, 9.876, 20.374], [-4.822, 12.015, 21.959], [-2.866, 10.938, 18.686], [-6.77, 13.04, 20.43], [-6.774, 15.24, 21.996], [-4.876, 14.06, 18.744], [-2.926, 13.08, 20.379], [-2.975, 15.278, 21.922], [-1.12, 14.193, 18.645], [-4.931, 16.358, 20.436], [-4.89, 18.643, 21.878], [-3.205, 17.486, 18.699], [-0.219, 0.024, 15.938], [0.152, 4.374, 15.987], [-2.039, 2.118, 15.93], [-4.721, 0.224, 15.977], [-6.789, -2.096, 15.998], [-8.928, -4.564, 15.976], [-0.212, 8.757, 15.932], [-2.037, 6.644, 15.935], [-4.056, 4.366, 15.974], [-6.992, 2.248, 15.902], [-8.936, 0.137, 15.975], [-2.44, 10.933, 15.99], [-4.742, 8.486, 15.977], [-6.977, 6.52, 15.91], [-9.399, 4.358, 15.944], [-7.107, 4.38, 15.914], [-6.82, 8.783, 16.049], [-9.26, 6.474, 15.989], [-0.233, 10.96, 15.996], [-2.455, 8.765, 15.999], [-4.489, 6.417, 15.988], [-6.819, 0.065, 16.1], [-9.009, -2.184, 15.987], [0.17, 2.2, 15.995], [-2.456, -0.011, 15.993], [-4.626, -2.171, 15.99], [-9.247, 2.253, 16.005], [0.174, 6.564, 15.983], [-1.996, 4.383, 16.003], [-4.492, 2.319, 15.995], [-9.102, 6.568, 13.776], [-9.102, -2.19, 13.776], [0.0, 2.19, 13.776], [-2.275, 0.0, 13.776], [-4.551, -2.19, 13.776], [-6.826, 8.758, 13.776], [-9.102, 2.19, 13.776], [0.0, 6.568, 13.776], [-2.275, 4.379, 13.776], [-4.551, 2.19, 13.776], [-6.826, 0.0, 13.776], [-11.377, 4.379, 13.776], [-2.275, 8.758, 13.776], [-4.551, 6.568, 13.776], [-6.826, 4.379, 13.776], [-4.551, 4.379, 13.922], [-4.551, 8.758, 13.922], [-6.826, 6.568, 13.922], [-9.102, 4.379, 13.922], [0.0, 8.758, 13.922], [-2.275, 6.568, 13.922], [-4.551, 0.0, 13.922], [-6.826, -2.19, 13.922], [-9.102, -4.379, 13.922], [0.0, 0.0, 13.922], [-2.275, 10.948, 13.922], [-6.826, 2.19, 13.922], [-9.102, 0.0, 13.922], [0.0, 4.379, 13.922], [-2.275, 2.19, 13.922], [-6.826, 6.568, 11.768], [-6.826, -2.19, 11.768], [-9.102, -4.379, 11.768], [0.0, 0.0, 11.768], [-2.275, 10.948, 11.768], [-4.551, 8.758, 11.768], [-6.826, 2.19, 11.768], [-9.102, 0.0, 11.768], [0.0, 4.379, 11.768], [-2.275, 2.19, 11.768], [-4.551, 0.0, 11.768], [-9.102, 4.379, 11.768], [0.0, 8.758, 11.768], [-2.275, 6.568, 11.768], [-4.551, 4.379, 11.768], [-2.275, 4.379, 11.486], [-2.275, 8.758, 11.486], [-4.551, 6.568, 11.486], [-6.826, 4.379, 11.486], [-9.102, 2.19, 11.486], [-11.377, 0.0, 11.486], [-2.275, 0.0, 11.486], [-4.551, -2.19, 11.486], [-6.826, 8.758, 11.486], [-9.102, 6.568, 11.486], [0.0, 10.948, 11.486], [-4.551, 2.19, 11.486], [-6.826, 0.0, 11.486], [-9.102, -2.19, 11.486], [0.0, 2.19, 11.486], [-4.551, 6.568, 9.264], [-4.551, -2.19, 9.264], [-6.826, 8.758, 9.264], [-9.102, 6.568, 9.264], [0.0, 10.948, 9.264], [-2.275, 8.758, 9.264], [-4.551, 2.19, 9.264], [-6.826, 0.0, 9.264], [-9.102, -2.19, 9.264], [0.0, 2.19, 9.264], [-2.275, 0.0, 9.264], [-6.826, 4.379, 9.264], [-9.102, 2.19, 9.264], [0.0, 6.568, 9.264], [-2.275, 4.379, 9.264], [0.0, 4.379, 9.531], [0.0, 8.758, 9.531], [-2.275, 6.568, 9.531], [-4.551, 4.379, 9.531], [-6.826, 2.19, 9.531], [-9.102, 0.0, 9.531], [0.0, 0.0, 9.531], [-2.275, 10.948, 9.531], [-4.551, 8.758, 9.531], [-6.826, 6.568, 9.531], [-9.102, 4.379, 9.531], [-2.275, 2.19, 9.531], [-4.551, 0.0, 9.531], [-6.826, -2.19, 9.531], [-9.102, -4.379, 9.531], [-2.275, 6.568, 7.349], [-2.275, 10.948, 7.349], [-4.551, 8.758, 7.349], [-6.826, 6.568, 7.349], [-9.102, 4.379, 7.349], [0.0, 8.758, 7.349], [-2.275, 2.19, 7.349], [-4.551, 0.0, 7.349], [-6.826, -2.19, 7.349], [-9.102, -4.379, 7.349], [0.0, 0.0, 7.349], [-4.551, 4.379, 7.349], [-6.826, 2.19, 7.349], [-9.102, 0.0, 7.349], [0.0, 4.379, 7.349], [-9.102, -2.19, 7.0], [-9.102, 2.19, 7.0], [0.0, 6.568, 7.0], [-2.275, 4.379, 7.0], [-4.551, 2.19, 7.0], [-6.826, 0.0, 7.0], [-9.102, 6.568, 7.0], [0.0, 10.948, 7.0], [-2.275, 8.758, 7.0], [-4.551, 6.568, 7.0], [-6.826, 4.379, 7.0], [0.0, 2.19, 7.0], [-2.275, 0.0, 7.0], [-4.551, -2.19, 7.0], [-6.826, 8.758, 7.0]]}, "structure_after_dft": {"cell_A": [[0.0, 13.137, 0.0], [-11.377, -6.568, 0.0], [0.0, 0.0, 28.996]], "symbols": ["Zr", "Se", "Se", "Zr", "Se", "Se", "Zr", "Se", "Se", "Zr", "Se", "Se", "Zr", "Se", "Se", "Zr", "Se", "Se", "Zr", "Se", "Se", "Zr", "Se", "Se", "Zr", "Se", "Se", "Zr", "Se", "Se", "Zr", "Se", "Se", "Zr", "Se", "Se", "Ta", "Ta", "Ta", "Ta", "Ta", "Ta", "Ta", "Ta", "Ta", "Ta", "Ta", "Ta", "Ta", "Ta", "Ta", "N", "N", "N", "N", "N", "N", "N", "N", "N", "N", "N", "N", "N", "N", "N", "Ta", "Ta", "Ta", "Ta", "Ta", "Ta", "Ta", "Ta", "Ta", "Ta", "Ta", "Ta", "Ta", "Ta", "Ta", "N", "N", "N", "N", "N", "N", "N", "N", "N", "N", "N", "N", "N", "N", "N", "Ta", "Ta", "Ta", "Ta", "Ta", "Ta", "Ta", "Ta", "Ta", "Ta", "Ta", "Ta", "Ta", "Ta", "Ta", "N", "N", "N", "N", "N", "N", "N", "N", "N", "N", "N", "N", "N", "N", "N", "Ta", "Ta", "Ta", "Ta", "Ta", "Ta", "Ta", "Ta", "Ta", "Ta", "Ta", "Ta", "Ta", "Ta", "Ta", "N", "N", "N", "N", "N", "N", "N", "N", "N", "N", "N", "N", "N", "N", "N", "Ta", "Ta", "Ta", "Ta", "Ta", "Ta", "Ta", "Ta", "Ta", "Ta", "Ta", "Ta", "Ta", "Ta", "Ta", "N", "N", "N", "N", "N", "N", "N", "N", "N", "N", "N", "N", "N", "N", "N"], "positions_A": [[-12.256, 3.291, 20.204], [-12.287, 5.462, 21.777], [-10.294, 4.368, 18.606], [-8.494, 3.298, 20.301], [-8.566, 5.525, 21.775], [-6.614, 4.37, 18.718], [-10.437, 6.6, 20.184], [-10.553, 8.765, 21.764], [-8.566, 7.76, 18.576], [-12.485, 9.865, 20.211], [-12.431, 12.054, 21.738], [-10.582, 10.95, 18.613], [-6.662, 6.622, 20.212], [-6.711, 8.799, 21.776], [-4.797, 7.828, 18.599], [-8.674, 9.88, 20.267], [-8.65, 12.036, 21.839], [-6.701, 10.978, 18.668], [-10.526, 13.139, 20.238], [-10.441, 15.315, 21.799], [-8.51, 14.156, 18.64], [-2.92, 6.633, 20.156], [-2.818, 8.774, 21.766], [-0.967, 7.695, 18.526], [-4.744, 9.884, 20.317], [-4.759, 12.044, 21.892], [-2.836, 10.961, 18.644], [-6.694, 13.084, 20.373], [-6.691, 15.284, 21.91], [-4.798, 14.12, 18.701], [-2.856, 13.09, 20.324], [-2.886, 15.302, 21.847], [-1.065, 14.209, 18.562], [-4.826, 16.424, 20.368], [-4.773, 18.683, 21.792], [-3.081, 17.483, 18.623], [-0.318, 0.07, 15.933], [0.257, 4.358, 15.936], [-2.03, 2.116, 15.937], [-4.596, 0.359, 15.981], [-6.807, -2.01, 15.965], [-8.914, -4.6, 15.954], [-0.277, 8.706, 15.928], [-2.009, 6.705, 15.953], [-3.938, 4.408, 15.941], [-7.275, 2.245, 15.878], [-8.964, 0.124, 15.95], [-2.568, 10.891, 15.94], [-4.758, 8.467, 15.949], [-7.199, 6.472, 15.895], [-9.495, 4.401, 15.922], [-7.285, 4.352, 15.888], [-6.792, 8.736, 16.011], [-9.413, 6.482, 15.979], [-0.343, 10.951, 15.948], [-2.528, 8.792, 16.007], [-4.47, 6.439, 15.945], [-6.738, 0.106, 16.032], [-8.961, -2.189, 15.972], [0.179, 2.218, 15.97], [-2.506, -0.034, 16.004], [-4.676, -2.19, 15.971], [-9.416, 2.256, 15.99], [0.169, 6.515, 15.957], [-1.885, 4.386, 15.959], [-4.368, 2.361, 15.961], [-9.102, 6.568, 13.766], [-9.102, -2.19, 13.766], [0.0, 2.19, 13.766], [-2.275, 0.0, 13.766], [-4.551, -2.19, 13.766], [-6.826, 8.758, 13.766], [-9.102, 2.19, 13.766], [0.0, 6.568, 13.766], [-2.275, 4.379, 13.766], [-4.551, 2.19, 13.766], [-6.826, 0.0, 13.766], [-11.377, 4.379, 13.766], [-2.275, 8.758, 13.766], [-4.551, 6.568, 13.766], [-6.826, 4.379, 13.766], [-4.551, 4.379, 13.892], [-4.551, 8.758, 13.892], [-6.826, 6.568, 13.892], [-9.102, 4.379, 13.892], [0.0, 8.758, 13.892], [-2.275, 6.568, 13.892], [-4.551, 0.0, 13.892], [-6.826, -2.19, 13.892], [-9.102, -4.379, 13.892], [0.0, 0.0, 13.892], [-2.275, 10.948, 13.892], [-6.826, 2.19, 13.892], [-9.102, 0.0, 13.892], [0.0, 4.379, 13.892], [-2.275, 2.19, 13.892], [-6.826, 6.568, 11.747], [-6.826, -2.19, 11.747], [-9.102, -4.379, 11.747], [0.0, 0.0, 11.747], [-2.275, 10.948, 11.747], [-4.551, 8.758, 11.747], [-6.826, 2.19, 11.747], [-9.102, 0.0, 11.747], [0.0, 4.379, 11.747], [-2.275, 2.19, 11.747], [-4.551, 0.0, 11.747], [-9.102, 4.379, 11.747], [0.0, 8.758, 11.747], [-2.275, 6.568, 11.747], [-4.551, 4.379, 11.747], [-2.275, 4.379, 11.497], [-2.275, 8.758, 11.497], [-4.551, 6.568, 11.497], [-6.826, 4.379, 11.497], [-9.102, 2.19, 11.497], [-11.377, 0.0, 11.497], [-2.275, 0.0, 11.497], [-4.551, -2.19, 11.497], [-6.826, 8.758, 11.497], [-9.102, 6.568, 11.497], [0.0, 10.948, 11.497], [-4.551, 2.19, 11.497], [-6.826, 0.0, 11.497], [-9.102, -2.19, 11.497], [0.0, 2.19, 11.497], [-4.551, 6.568, 9.295], [-4.551, -2.19, 9.295], [-6.826, 8.758, 9.295], [-9.102, 6.568, 9.295], [0.0, 10.948, 9.295], [-2.275, 8.758, 9.295], [-4.551, 2.19, 9.295], [-6.826, 0.0, 9.295], [-9.102, -2.19, 9.295], [0.0, 2.19, 9.295], [-2.275, 0.0, 9.295], [-6.826, 4.379, 9.295], [-9.102, 2.19, 9.295], [0.0, 6.568, 9.295], [-2.275, 4.379, 9.295], [0.0, 4.379, 9.512], [0.0, 8.758, 9.512], [-2.275, 6.568, 9.512], [-4.551, 4.379, 9.512], [-6.826, 2.19, 9.512], [-9.102, 0.0, 9.512], [0.0, 0.0, 9.512], [-2.275, 10.948, 9.512], [-4.551, 8.758, 9.512], [-6.826, 6.568, 9.512], [-9.102, 4.379, 9.512], [-2.275, 2.19, 9.512], [-4.551, 0.0, 9.512], [-6.826, -2.19, 9.512], [-9.102, -4.379, 9.512], [-2.275, 6.568, 7.384], [-2.275, 10.948, 7.384], [-4.551, 8.758, 7.384], [-6.826, 6.568, 7.384], [-9.102, 4.379, 7.384], [0.0, 8.758, 7.384], [-2.275, 2.19, 7.384], [-4.551, 0.0, 7.384], [-6.826, -2.19, 7.384], [-9.102, -4.379, 7.384], [0.0, 0.0, 7.384], [-4.551, 4.379, 7.384], [-6.826, 2.19, 7.384], [-9.102, 0.0, 7.384], [0.0, 4.379, 7.384], [-9.102, -2.19, 6.999], [-9.102, 2.19, 6.999], [0.0, 6.568, 6.999], [-2.275, 4.379, 6.999], [-4.551, 2.19, 6.999], [-6.826, 0.0, 6.999], [-9.102, 6.568, 6.999], [0.0, 10.948, 6.999], [-2.275, 8.758, 6.999], [-4.551, 6.568, 6.999], [-6.826, 4.379, 6.999], [0.0, 2.19, 6.999], [-2.275, 0.0, 6.999], [-4.551, -2.19, 6.999], [-6.826, 8.758, 6.999]]}}], "notes_on_the_results": {"notes": ["in the first cell, the contact's top atoms have rearranged, by up to 0.65 Å over the learned potential's relaxation and DFT's, while the slab's underside was held flat, so the barriers and the step in the vacuum level include any change that this makes in the contact", "in the second cell, the contact's top atoms have rearranged, by up to 0.66 Å over the learned potential's relaxation and DFT's, while the slab's underside was held flat, so the barriers and the step in the vacuum level include any change that this makes in the contact", "in the slab's own method the sheet's conduction edge lies at +0.05 eV from the Fermi level, so with 0.1 eV of smearing electrons enter that band and hold the Fermi level there; the electron barrier uses HSE06's edge with its spin–orbit shift, which lies at +0.18 eV from that one", "the sheet is chemically bound, by over 1 J/m², so mixed states may lie in its gap, and the barriers only say where the free sheet's edges would lie"]}, "run_times": ["starting structure from the learned potential PET-MAD, 2 runs (156 to 186 atoms): 135 to 151 s each on 16 vCPUs (AMD EPYC).", "r²SCAN+rVV10 relaxation in our DFT code, 2 runs (156 to 186 atoms): 1,014 to 2,076 s each on 60 vCPUs (AMD EPYC).", "r²SCAN+rVV10 single point in our DFT code, 2 runs (156 to 186 atoms): 237 to 585 s each on 60 vCPUs (AMD EPYC).", "r²SCAN+rVV10 single points on the whole and its two parts in our DFT code, 2 runs (156 to 186 atoms): 326 to 438 s each on 60 vCPUs (AMD EPYC, Intel Xeon)."]}